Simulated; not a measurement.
{"step": "CH3CHCH2N(CH3)CH3* → CH3N(CH3)CH2CHCH2* + H*", "face": "θ-CuAl₂(001)", "about": "Part of a network of reactions for the thermal atomic layer deposition of CuAl2 on itself. The slab was cut from the crystal at rev-vdW-DF2's lattice (a = 6.044, c = 4.870 Å), and is 7.1 Å thick, with its lowest 55% of atoms held and Al outermost. In rev-vdW-DF2 it had the lowest surface energy of 29 endings of 9 low-index faces that aren't polar, each in its smallest cell, at chemical potentials midway between those of the film's equilibria with its two neighbouring solids. In rev-vdW-DF2's tests of this slab with Cl, CO and an adatom, a finer k-mesh than the energies' moved an energy of adsorption by up to 0.07 eV (5.8%), a wider cell (where the site was the same) by 0.02 eV (1.8%), and more held layers by 0.10 eV (8.0%), where the percentages are of those energies' mean size. The film is taken to be this form of the crystal, though it may grow in another, or be amorphous.", "method": "Plane-wave PAW DFT in our DFT code. rev-vdW-DF2 made the structures and vibrations, from starts that learned potentials proposed, and r²SCAN+rVV10, optB88-vdW and RPBE are single points on those structures. optB88-vdW is close kin to rev-vdW-DF2, so their agreement shows little, and RPBE has no dispersion, so it binds large fragments too weakly. A star marks what is adsorbed. Each fragment is alone in its cell on a clean face, where a film that grows is crowded and rough. Energies are electronic, with no zero-point energy unless they say so. The slab is Al64Cu24, with its lowest 48 atoms held, in a cell of 1.46 nm² by 25 Å, with a dipole correction. Its k-mesh is 3×3 for structures and 3×3 for energies, which are extrapolated from a Gaussian smearing of 0.2 eV. Each energy had a search for lower electronic states. rev-vdW-DF2's also tested for a magnet, and the other methods have spin only where it found one. Wavenumbers are with the slab held still, so by the reduced mass the stretch of a bond to one of its atoms is too low, by up to about half where that atom is much the lighter. Reactants and products are each at their lowest found, and apart, from runs that aren't among those timed here. Atoms count as bonded within 1.22 times the sum of their covalent radii plus 0.1 Å, and hollows of different stacking aren't told apart.", "search": "The learned potential PET-MAD began 18 scans and 40 guesses with the bonds half made, and refined the lowest, which it also tried at 24 other places. Another learned potential climbed from 32 copies of the lowest tops. DFT tried 3 of the lowest paths, and a lower one may exist. Moves between sites and conformers are taken to be faster than the step. One calculator jumped between all these structures, which is the likely cause of any warning on its trajectory's energy.", "known_errors": ["Against 15 barriers of small molecules on Ru, Rh, Ir and NiAl, derived from measurements (three are those of functionals that match molecular beams, one of them RPBE), the mean absolute error was 0.41 eV (46% of the mean size) in rev-vdW-DF2, 0.50 (55%) in r²SCAN+rVV10, 0.35 (39%) in optB88-vdW and 0.16 (18%) in RPBE. On average rev-vdW-DF2 put the 7 from the gas 0.56 eV (77%) too low, the 5 splittings on the surface 0.29 eV (31%) too low and the 3 recombinations 0.28 eV (22%) too high. In rev-vdW-DF2, 29 differences between them of over 0.2 eV (0.87 on average) were 58% off, and 86% had the right sign. So rev-vdW-DF2 missed our pass mark (0.2 eV and 25%, with differences under 50% off and 85% right in sign). RPBE met it. Trends between faces are barely tested. No measured case had a halogen, a precursor or a large ligand, or was on Mo or a silicide.", "A random 162 steps were searched again on PET-MAD alone, about three times as hard and from another seed. In rev-vdW-DF2 its top was over 0.1 eV lower (about 14% of a typical barrier) in 24, and that much higher in 11. Only 10 of the lower ones were converged saddles that lead to the products, and those were at most 0.5 eV lower.", "As a test of the program alone, VASP made r²SCAN+rVV10 single points on the same structures for 1099 steps of smaller fragments without spin. Its barriers differed from our DFT code's by a mean 0.004 eV (0.6% of their mean size), and by at most 0.03."], "outcome": "The top is a saddle that was converged on DFT's forces, with a negative curvature along its mode. DFT relaxations from its two sides gave the structures before and after it. Those could stop at 0.05 eV/Å, so either may be a shelf and no true minimum.", "top_above_the_reactants_eV": {"rev-vdW-DF2": 1.5, "r²SCAN+rVV10": 1.62, "optB88-vdW": 1.5, "RPBE": 1.57, "range": "0.12 eV, 8% of their mean size (0.12 eV without RPBE)"}, "reaction_energy_eV": {"rev-vdW-DF2": 0.43, "r²SCAN+rVV10": 0.53, "optB88-vdW": 0.36, "RPBE": 0.5, "range": "0.17 eV, 37% of their mean size (0.17 eV without RPBE)", "signs": "agree"}, "rates": {"about": "By transition-state theory, at kT/h over the highest in free energy of the top and the two sides, with no tunnelling, diffusion or count of equivalent paths. Where two fragments meet, a constant is per site, and is to be multiplied by both coverages. The adsorbate's atoms vibrate harmonically on a rigid slab, with imaginary modes and those under 50 cm⁻¹ raised to that, which understates the entropy of what is loosely bound.", "°C": [200, 300, 400], "forward": {"rev-vdW-DF2_zero_point_change_to_the_top_eV": -0.18, "rev-vdW-DF2_prefactor_over_the_top_at_300_°C_per_s": "6.9e+12", "log10_rate_constant_per_s": {"rev-vdW-DF2": [-1.3, 1.2, 3.0], "r²SCAN+rVV10": [-2.5, 0.2, 2.2], "optB88-vdW": [-1.3, 1.2, 3.0], "RPBE": [-2.0, 0.6, 2.5], "range": [1.2, 1.0, 0.8], "range_without_RPBE": [1.2, 1.0, 0.8]}}, "backward": {"rev-vdW-DF2_zero_point_change_to_the_top_eV": -0.02, "rev-vdW-DF2_prefactor_over_the_top_at_300_°C_per_s": "2.3e+13", "log10_rate_constant_per_s": {"rev-vdW-DF2": [2.1, 4.1, 5.6], "r²SCAN+rVV10": [2.0, 4.0, 5.5], "optB88-vdW": [1.4, 3.5, 5.0], "RPBE": [2.2, 4.2, 5.6], "range": [0.8, 0.7, 0.6], "range_without_RPBE": [0.7, 0.6, 0.6]}}}, "in_rev-vdW-DF2": {"apart": {"CH3CHCH2N(CH3)CH3*": "C to 1 Al; N to 1 Al", "CH3N(CH3)CH2CHCH2*": "C to 1 Al (×2); N to 1 Al", "H*": "H to 1 Al"}, "along_the_path": {"before": {"eV_against_the_top_on_the_structures_mesh": -1.5, "parting_C1–H4_Å": 1.1, "bonded": "C to 1 Al; N to 1 Al"}, "top": {"eV_against_the_top_on_the_structures_mesh": 0.0, "parting_C1–H4_Å": 1.93, "bonded": "H to 1 Al; C to 1 Al; N to 1 Al"}, "after": {"eV_against_the_top_on_the_structures_mesh": -0.25, "parting_C1–H4_Å": 3.03, "bonded": "H to 1 Al; N to 1 Al"}}, "at_the_top": {"bonds_to_the_slab_Å": {"H4–Al(s)": [1.67], "C5–Al(s)": [2.38], "N10–Al(s)": [2.17]}, "own_bonds_Å": {"C1–C5": 1.38, "C5–C7": 1.51, "C7–N10": 1.49, "N10–C11": 1.49, "N10–C15": 1.49}, "bader_charge_e": -0.98, "bader_charges_e": {"C1": -0.04, "C5": -0.3, "C7": 0.3, "N10": -1.11, "C11": 0.27, "C15": 0.27}, "work_function_eV": {"clean": 4.06, "with_it": 3.27}, "largest_move_of_a_slab_atom_Å": 0.44, "wavenumbers_cm-1": "385i 65 79 104 162 172 201 252 266 282 298 350 368 416 476 493 547 610 753 814 867 898 945 982 1002 1066 1077 1145 1159 1205 1217 1269 1317 1369 1381 1402 1419 1429 1432 1443 1450 1463 1534 2847 2912 2916 2920 2976 2994 2995 3024 3031 3049 3137", "structure_Å": "C1 0.00 0.00 2.94; H2 -1.06 0.18 2.78; H3 0.26 -0.81 3.62; H4 0.12 -1.54 1.79; C5 0.95 0.90 2.51; H6 0.62 1.93 2.29; C7 2.36 0.66 2.98; H8 2.40 0.72 4.09; H9 2.66 -0.37 2.70; N10 3.42 1.57 2.46; C11 4.72 1.10 3.00; H12 5.52 1.77 2.66; H13 4.93 0.08 2.63; H14 4.69 1.09 4.11; C15 3.18 2.94 2.97; H16 3.14 2.94 4.07; H17 3.99 3.60 2.63; H18 2.23 3.33 2.58; Al(s) -0.12 -2.19 0.27; Al(s) 0.83 0.71 0.14; Al(s) 3.65 1.65 0.30"}}, "run_times": ["a search for a fragment's poses with the learned potential PET-MAD (106 atoms): 870 s on 16 vCPUs (AMD EPYC).", "a search for a step's saddles with the learned potential PET-MAD (106 atoms): 1,697 s on 16 vCPUs (AMD EPYC).", "rev-vdW-DF2 search for a saddle and its ends in our DFT code, with the learned potential PET-MAD choosing the steps (106 atoms): 1,311 s on 16 vCPUs (AMD EPYC).", "rev-vdW-DF2 relaxation of a slab in our DFT code (88 atoms): 45 s on 16 vCPUs (AMD EPYC).", "rev-vdW-DF2 single point on a slab in our DFT code, with a search for lower electronic states, 3 runs (88 to 106 atoms): 29 to 474 s each on 16 vCPUs (AMD EPYC).", "r²SCAN+rVV10 single point on a slab in our DFT code, with a search for lower electronic states, 2 runs (88 to 106 atoms): 112 to 120 s each on 16 vCPUs (AMD EPYC).", "optB88-vdW single point on a slab in our DFT code, with a search for lower electronic states, 2 runs (88 to 106 atoms): 32 to 43 s each on 16 vCPUs (AMD EPYC).", "RPBE single point on a slab in our DFT code, with a search for lower electronic states, 2 runs (88 to 106 atoms): 34 to 43 s each on 16 vCPUs (AMD EPYC).", "searches for saddles and their ends with a learned potential, and not DFT (106 atoms): 20 s on one shared H100.", "rev-vdW-DF2 force constants of an adsorbate by finite differences in our DFT code, 3 runs (106 atoms): 1,008 to 1,471 s each on 16 vCPUs (AMD EPYC, Intel Xeon)."]}